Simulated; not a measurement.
{"formula": "CsLuW2O8", "space_group": "P2/c", "property": "orbital make-up of the electronic states", "method": {"name": "r²SCAN, with Löwdin's projections of the states", "program": "our DFT code", "known_error": "In our tests on 61 crystals, our DFT code and VASP agreed within 0.05 eV on a centre and 1 point on a share nine times in ten, but another choice of orbitals often changes a share by 10 to 60% of itself, and typically moves a centre by 0.1 eV, or by 0.3 for an early metal's d and 0.7 for a metal's p."}, "notes": ["Our DFT code projects the states on free atoms' orbitals, made orthogonal by Löwdin's method, and our own script averages over energy, so counts and shares are approximate.", "A shell's centre is the mean energy of the middle 80% of its filled states, over all its element's atoms, and its marks are the means around their 10% and 90% points. Its count includes its share of the bonds, so a formally empty shell has one too.", "What a shell has below the lowest energy that is counted, as in the 2s bands of N, O and F, is left out, so its count can be short.", "Energies are from the valence-band top, and states are counted down to −12 eV, or −17 for Cs 5p. A shell may have gaps between its marks, so its centre is a mean and needn't be a level. Weight in a distant band can pull a mark far out, and the centre too.", "The shares of the highest filled and the lowest empty state are means over any states that are degenerate with them. Those within 0.3 eV can differ, since a flatter band nearby can outweigh that state.", "The rest of the states lies in shells that aren't named, such as most elements' outer s, or in no orbital, as between the atoms. Most metals' empty p shells aren't projected on, so their neighbours' counts and shares take in part of that weight.", "The empty d shell of Cs isn't projected on, so the other atoms' shares take in part of that weight.", "The d shell of Lu is wide enough to take in part of the neighbours' states, so its weight in the filled states can be too high.", "r²SCAN puts Lu's filled 4f levels too high, so their centre is too shallow, and their share of the highest filled states can be too high.", "These states are calculated without spin–orbit coupling, which would split Cs 5p, Lu 4f and W 5d.", "The remaining notes are on the crystal's structure and ground state.", "In a wide-gap oxide of Ti, V, Nb, Ta, Mo or W, the gap in r²SCAN is typically 0 to 15% below the measured edge of absorption, by our tests."], "structure": {"cell": {"a": 9.58, "b": 5.103, "c": 7.36, "beta": 95.17}, "sites": [["Cs", "2e", 0, 0.0868, 0.25], ["Lu", "2f", 0.5, 0.0211, 0.25], ["W", "4g", 0.3121, 0.482, 0.4987], ["O", "4g", 0.145, 0.3913, 0.9573], ["O", "4g", 0.2959, 0.183, 0.6224], ["O", "4g", 0.3346, 0.3442, 0.2662], ["O", "4g", 0.4496, 0.2535, 0.9754]], "relaxed_in": "r²SCAN", "starting_structure": "a measured one from the Crystallography Open Database"}, "values": {"filled_shells": {"Cs 5p": {"electrons_per_atom": 6.0, "centre_eV": -5.88, "lower_mark_eV": -6.4, "upper_mark_eV": -4.6}, "Lu 5d": {"electrons_per_atom": 1.1, "centre_eV": -2.92, "lower_mark_eV": -4.9, "upper_mark_eV": -0.8}, "Lu 4f": {"electrons_per_atom": 14.0, "centre_eV": -1.44, "lower_mark_eV": -1.8, "upper_mark_eV": -0.9}, "W 5d": {"electrons_per_atom": 3.1, "centre_eV": -3.77, "lower_mark_eV": -5.2, "upper_mark_eV": -2.0}, "O 2p": {"electrons_per_atom": 4.8, "centre_eV": -2.13, "lower_mark_eV": -4.6, "upper_mark_eV": -0.4}}, "shares_within_0.3_eV_of_the_valence_band_top_percent": {"O 2p": 92, "Lu 4f": 5, "W 5d": 1, "Lu 5d": 1, "the rest": 2}, "shares_within_0.3_eV_of_the_conduction_band_bottom_percent": {"W 5d": 64, "O 2p": 27, "Lu 5d": 4, "the rest": 5}, "shares_of_the_highest_filled_state_percent": {"O 2p": 95, "Lu 4f": 1, "Lu 5d": 1, "W 5d": 1, "the rest": 2}, "shares_of_the_lowest_empty_state_percent": {"W 5d": 63, "O 2p": 24, "Lu 5d": 7, "the rest": 5}}, "ground_state": {"method": "r²SCAN", "program": "our DFT code", "energy_above_hull_meV_per_atom": 0, "magnetic_order": "none"}, "notes_on_the_results": {"notes": ["The highest energy at which Cs 5p holds most of the states is −5.30 eV, with no empty range between that and the next filled states."]}, "run_times": {"this_property": ["Our DFT code, r²SCAN single point with density of states (24 atoms, 60 k-points, 528-point k-mesh for the density of states): 52 s on 16 vCPUs (AMD EPYC)."]}}